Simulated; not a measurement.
{"formula": "Sr2Pt4In3Ge", "space_group": "P-4m2", "property": "relaxed structure and formation energy", "method": {"name": "r²SCAN", "program": "our DFT code", "known_error": "On alloys and other crystals with few anions or none in our tests, it missed measured formation enthalpies by 0.05 eV per atom and volumes by 1.5% on average. Its competing phases and elements may have used any of our builds. Put on one zero, their energies agreed within 0.13 meV per atom in nine of ten, but about one magnetic run in fifty ended in another state."}, "notes": ["A learned potential took the relaxation's first steps, and DFT finished it. No distortion of lower symmetry was looked for, except any that an order of spins or orbitals brings, so the crystal may be unstable against one.", "The values with spin–orbit coupling rest on a further run, with no atom moved. All the others leave it out. In our tests on six compounds, our DFT code and VASP differed by 0.01 eV per atom on average in the coupling's effect on the formation energy.", "The hull is built from a list of measured and predicted phases of these elements, in the same method. Most of those were relaxed by a learned potential and then loosely by DFT, which in a few left the potential's cell as it was.", "In our tests the cohesive energies of 22 transition metals missed by 0.4 eV per atom on average, and a compound carries its elements' errors in proportion.", "The states at the Fermi level are averaged over about 0.1 eV.", "A label such as Pt1 counts that element's sites, in the structure's order.", "The formation energy is relative to fcc Sr (ferromagnetic in r²SCAN, unlike the real metal; the moments lower that metal by about 8 meV per Sr atom), fcc Pt, tetragonal In and diamond Ge.", "Our list of phases has no other structure of this formula, so none was compared."], "structure": {"cell": {"a": 4.715, "c": 10.177}, "sites": [["Sr", "2g", 0, 0.5, 0.2431], ["Pt", "1a", 0, 0, 0], ["Pt", "1b", 0.5, 0.5, 0], ["Pt", "2g", 0, 0.5, 0.6132], ["In", "1c", 0.5, 0.5, 0.5], ["In", "2g", 0, 0.5, 0.8739], ["Ge", "1d", 0, 0, 0.5]], "relaxed_in": "r²SCAN", "before_relaxation": {"source": "a calculated one from the Alexandria database", "space_group": "P-4m2", "cell": {"a": 4.741, "c": 10.322}, "sites": [["Sr", "2g", 0, 0.5, 0.2426], ["Pt", "1a", 0, 0, 0], ["Pt", "1b", 0.5, 0.5, 0], ["Pt", "2g", 0, 0.5, 0.6144], ["In", "1c", 0.5, 0.5, 0.5], ["In", "2g", 0, 0.5, 0.8732], ["Ge", "1d", 0, 0, 0.5]]}}, "values": {"formation_energy_eV_per_atom": -0.77, "energy_above_hull_meV_per_atom": 67, "cohesive_energy_eV_per_atom": 4.51, "band_gap_eV": 0.0, "states_at_fermi_level_per_eV_per_atom": 0.42, "unenhanced_sommerfeld_coefficient_mJ_per_K2_per_mol_of_atoms": 0.98, "density_g_per_cm3": 10.07, "volume_Å3_per_atom": 22.63, "magnetic_order": "none", "formation_energy_with_spin_orbit_eV_per_atom": -0.737, "band_gap_with_spin_orbit_eV": 0.0, "states_at_fermi_level_with_spin_orbit_per_eV_per_atom": 0.44, "dimensions_of_bonding": 3, "is_polar": false, "nearest_neighbours_Å": {"Pt–Ge": 2.62, "Pt–In": 2.62, "Sr–Pt": 3.42}, "neighbours": {"Sr": "9 Pt (4 at 3.42, 4 at 3.64 and 1 at 3.77 Å), 7 In (2 at 3.52, 4 at 3.54 and 1 at 3.76 Å) and 2 Ge at 3.52 Å", "Pt1 and Pt2": "4 In at 2.68 Å, 4 Pt at 3.33 Å and 4 Sr at 3.42 Å", "Pt3": "3 In (2 at 2.62 and 1 at 2.65 Å), 2 Ge at 2.62 Å and 5 Sr (4 at 3.64 and 1 at 3.77 Å)", "In1": "4 Pt at 2.62 Å, 4 Ge at 3.33 Å and 4 Sr at 3.52 Å", "In2": "5 Pt (1 at 2.65 and 4 at 2.68 Å) and 5 Sr (4 at 3.54 and 1 at 3.76 Å)", "Ge": "4 Pt at 2.62 Å, 4 In at 3.33 Å and 4 Sr at 3.52 Å"}, "lowest_mixture_of_other_formulas": [{"formula": "SrPt2In2", "space_group": "P2_1/m", "share_of_atoms": 0.5, "formation_energy_eV_per_atom": -0.813, "structure_is_from": "Alexandria"}, {"formula": "SrPt2InGe", "space_group": "P4/nmm", "share_of_atoms": 0.5, "formation_energy_eV_per_atom": -0.861, "structure_is_from": "OQMD"}], "energy_above_that_mixture_meV_per_atom": 67}, "notes_on_the_results": {"notes": ["No lower state came from starting with parallel spins."]}, "run_times": {"relaxation_and_ground_state": ["The learned potential PET-MAD, first guess at the structure, which DFT may not use (10 atoms): 18 s on 4 vCPUs (AMD EPYC).", "Our DFT code, r²SCAN single point, 5 runs (10 atoms): from 12 s (144 k-points, light settings) to 28 s (384 k-points) on 4 vCPUs (AMD EPYC), summing to 1.7 min.", "Our DFT code, r²SCAN relaxation (10 atoms, 192 k-points, 5 steps): 14 s on 16 vCPUs (AMD EPYC).", "Our DFT code, r²SCAN single point with band energies (10 atoms, 196 k-points, bands at 121 k-points): 20 s on 16 vCPUs (AMD EPYC).", "Our DFT code, r²SCAN single point with density of states (10 atoms, 72 k-points, 576-point k-mesh for the density of states): 35 s on 4 vCPUs (AMD EPYC).", "Our DFT code, r²SCAN+SOC single point with density of states (10 atoms, 72 k-points, 576-point k-mesh for the density of states): 29 s on 16 vCPUs (AMD EPYC).", "Together these used 27 vCPU-minutes."]}}